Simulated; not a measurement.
{"formula": "CsTl3F6", "space_group": "P2_1/c", "property": "Bader charges", "method": {"name": "r²SCAN, with Bader's analysis of the density", "program": "our DFT code", "known_error": "In our tests on over 100 crystals, our DFT code's and VASP's mean charges of an element differed by 0.01 e in the median, and by about 0.3 e at most, in perchlorates, where our DFT code's match a calculation with all the electrons."}, "notes": ["Sites are numbered by element in the order of the structure's list, and are given only where an element's atoms differ by 0.05 e or more.", "A Bader charge is not an oxidation state: in a salt it's usually smaller, and in an alloy it also counts how the atoms share the space.", "Our own script averages the atoms' charges, and gives any maximum of the density on a bond between two like atoms of a non-metal or metalloid to those atoms.", "The values leave out spin–orbit coupling.", "The remaining notes are on the crystal's structure and ground state.", "The gap of a halide in r²SCAN is typically 25 to 35% too narrow, by our tests."], "values": {"mean_charges_e": {"Cs": 0.92, "Tl": 1.21, "F": -0.76}, "charges_of_unlike_sites_e": {"Tl1": 1.9, "Tl2": 0.87}, "mean_basin_volumes_Å3": {"Cs": 36.6, "Tl": 26.0, "F": 16.8}}, "structure": {"cell": {"a": 6.327, "b": 7.317, "c": 11.214, "beta": 123.7}, "sites": [["Cs", "2a", 0, 0, 0], ["Tl", "2d", 0.5, 0, 0.5], ["Tl", "4e", 0.2208, 0.0338, 0.7296], ["F", "4e", 0.182, 0.1386, 0.4902], ["F", "4e", 0.2284, 0.72, 0.8889], ["F", "4e", 0.4096, 0.112, 0.2969]], "relaxed_in": "r²SCAN", "starting_structure": "a calculated one from the Alexandria database"}, "ground_state": {"method": "r²SCAN", "program": "our DFT code", "energy_above_hull_meV_per_atom": 17, "magnetic_order": "none"}, "run_times": {"this_property": ["Our DFT code, r²SCAN single point with Bader charges (20 atoms, 96 k-points): 9 s on 16 vCPUs (Intel Xeon)."]}}